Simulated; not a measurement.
{"material": "amorphous Pb₅₀Bi₃₀Ba₂₀ oxide", "nominal_atomic_percent": {"Ba": 9.3, "Bi": 13.95, "O": 53.49, "Pb": 23.26}, "how_its_cells_were_made": "The learned potential PET-MAD-S 1.6 cooled 6 melts of about 100 atoms (starting temperature 4200 to 4400 K) at 92 to 98 K/ps, with its pressure corrected to DFT's, to 45% of their starting temperature, and then to 300 K in a few ps. VASP, in r²SCAN+rVV10 without spin, then relaxed each glass's atoms and volume at 0 K. Springs kept the hot anions from pairing. So fast a quench leaves more disorder than a real glass has, and the composition may really crystallise or unmix.", "cell": "Number 5 of 6. One cell's values scatter about the glass's.", "atoms_in_the_cell": {"Ba": 9, "Bi": 14, "O": 53, "Pb": 23}, "structure": {"method": "A learned potential's quench, last relaxed in r²SCAN+rVV10 by our DFT code.", "cubic_cell_side_angstrom": 13.002, "positions_angstrom": {"Ba": [[9.07, 11.14, 9.97], [2.12, 0.75, 2.61], [7.41, 5.07, 1.95], [2.08, 7.56, 10.19], [12.01, 9.3, 12.47], [9.45, 2.74, 11.74], [0.76, 7.89, 6.16], [12.63, 0.29, 12.54], [7.39, 2.99, 5.2]], "Bi": [[9.33, 12.3, 5.49], [2.46, 10.26, 3.86], [12.67, 4.8, 10.8], [9.34, 8.59, 6.4], [2.62, 10.88, 0.17], [11.95, 10.76, 3.09], [9.27, 12.32, 0.81], [11.54, 7.89, 9.18], [5.04, 11.34, 10.61], [9.42, 8.56, 2.86], [5.77, 1.46, 1.73], [11.52, 0.6, 9.09], [6.58, 10.25, 0.7], [10.11, 1.84, 3.06]], "O": [[11.77, 11.54, 9.02], [10.22, 10.04, 4.24], [8.38, 2.92, 2.8], [11.3, 4.49, 12.67], [0.25, 1.18, 10.14], [6.36, 12.07, 1.65], [0.83, 0.19, 7.25], [4.23, 2.73, 2.79], [5.6, 3.75, 0.44], [9.82, 6.33, 2.11], [9.14, 1.41, 5.83], [0.61, 5.47, 8.91], [7.06, 2.9, 10.61], [10.84, 4.55, 9.76], [2.7, 9.82, 5.94], [3.89, 11.98, 3.88], [6.05, 0.94, 3.85], [1.11, 11.29, 1.5], [11.33, 8.91, 2.03], [0.89, 2.18, 0.69], [11.14, 11.51, 0.77], [6.96, 11.05, 11.87], [6.65, 1.4, 7.72], [2.22, 6.92, 3.84], [1.3, 11.88, 4.54], [11.35, 12.47, 5.88], [8.65, 11.98, 7.5], [2.95, 7.28, 7.71], [10.49, 9.1, 10.46], [4.03, 0.6, 0.83], [11.25, 8.96, 7.07], [8.24, 5.02, 12.56], [9.65, 7.32, 4.73], [2.16, 12.48, 11.94], [8.6, 10.3, 1.17], [12.82, 2.7, 7.5], [5.06, 5.81, 2.62], [3.64, 4.84, 5.28], [0.34, 9.28, 3.85], [10.42, 0.41, 10.89], [12.6, 6.86, 11.23], [1.5, 9.75, 11.78], [10.76, 1.84, 1.04], [12.55, 6.31, 3.94], [9.39, 12.89, 2.85], [9.33, 7.09, 7.83], [6.45, 11.23, 9.16], [1.03, 5.26, 6.24], [2.23, 1.66, 5.12], [4.73, 0.42, 10.39], [0.41, 8.97, 9.05], [8.42, 4.01, 7.31], [3.51, 9.97, 9.29]], "Pb": [[6.28, 4.72, 11.56], [8.7, 5.38, 8.98], [6.05, 11.78, 3.88], [10.05, 6.31, 12.81], [6.45, 12.22, 7.25], [12.08, 4.75, 7.41], [3.78, 4.49, 1.46], [10.59, 5.43, 4.03], [8.8, 1.97, 8.06], [1.45, 4.81, 4.19], [1.44, 10.95, 9.74], [2.79, 5.09, 7.54], [5.39, 2.29, 9.29], [12.39, 3.51, 1.38], [4.35, 6.78, 4.41], [3.19, 1.43, 11.99], [4.25, 9.04, 7.38], [0.48, 7.56, 2.44], [1.58, 1.87, 8.57], [4.16, 2.6, 5.06], [12.61, 10.99, 7.0], [2.8, 12.57, 6.09], [12.86, 1.41, 5.63]]}}, "density": {"method": "The volume that VASP's r²SCAN+rVV10 gave after the learned potential's quench.", "known_error": "It was 4% from the measured density (root mean square) in 45 oxide glasses and dense films.", "g_per_cm3": 7.38}, "thermal_conductivity": {"method": "Calculated by the harmonic theory of Allen and Feldman, in r²SCAN+rVV10 without spin, by our plane-wave PAW DFT code. That relaxed the cell's atoms again at its volume, to 0.003 eV/Å, and found its force constants by perturbation theory, at 500 eV and Γ. They were interpolated to 4×4×4 wavevectors, with the long-ranged forces of the Born charges. A mode's diffusivity sums its couplings to the others by the heat flux, and we gave that sum's delta function a Gaussian's standard deviation of 0.55 meV, which is four spacings of the lower half of the modes. The modes have Bose–Einstein statistics, and the structure is frozen at every temperature. Anharmonicity, the long free paths of sound waves, any electrons' heat and a film's interfaces are left out.", "known_error": "It usually reads low, and it failed its check on films. For about 55 bulk oxide glasses at room temperature, it gave a median 0.8 of the measured value, and 0.65 to 1.1 for eight in ten. About a quarter of those were measured as diffusivities, which we multiplied by our own heat capacities. For 19 oxide and nitride films the median was 0.8 too, but that range was 0.5 to 1.6, and it predicted the changes between one laboratory's films no better than assuming none. In–Zn and In–Ga–Zn oxides read 0.45 to 0.75, and no oxide of Hf or Zr could be checked. Other temperatures are nearly unchecked, and the cold values can be much lower still, as Si₃N₄'s was at 100 K.", "at_300_k_w_per_m_k": 0.312, "along_x_y_and_z_at_300_k_w_per_m_k": [0.292, 0.316, 0.327], "by_temperature_w_per_m_k": {"100 K": 0.196, "150 K": 0.241, "200 K": 0.274, "250 K": 0.297, "300 K": 0.312, "400 K": 0.33, "500 K": 0.34, "600 K": 0.345}}, "dielectric_response": {"method": "Perturbation theory in r²SCAN+rVV10 by our DFT code, on a shifted 2×2×2 mesh, with the ions' part from the harmonic modes at Γ. One soft mode can dominate that part in a cell.", "known_error": "These weren't themselves checked against measurements. In 356 oxide cells both constants were a median 2% above those of a method in VASP, whose static constant erred by about 25% against measured oxides. That one was 1.6 to 1.8 times too high for five of nine films with much La or Zr, and only 0.4 to 0.6 of the four highest measured constants, those of Nb₂O₅, SrTa₂O₆, LaLuO₃ and a bismuth borate.", "electronic_dielectric_constant": 4.67, "static_dielectric_constant": 16.1, "mean_born_charges_e": {"Ba": 2.73, "Bi": 3.33, "O": -2.44, "Pb": 2.54}}, "run_times": ["r²SCAN+rVV10 relaxation, perturbation theory with a field and Allen–Feldman sums in our DFT code (99 atoms): 2,265 s on 16 vCPUs (AMD EPYC)."]}